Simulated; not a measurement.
{"formula": "Sc2Rh5InSi2", "space_group": "P4/mbm", "property": "Bader charges", "method": {"name": "r²SCAN, with Bader's analysis of the density", "program": "our DFT code", "known_error": "In our tests on over 100 crystals, our DFT code's and VASP's mean charges of an element differed by 0.01 e in the median, and by about 0.3 e at most, in perchlorates, where our DFT code's match a calculation with all the electrons."}, "notes": ["Sites are numbered by element in the order of the structure's list, and are given only where an element's atoms differ by 0.05 e or more.", "A Bader charge is not an oxidation state: in a salt it's usually smaller, and in an alloy it also counts how the atoms share the space.", "Our own script averages the atoms' charges, and gives any maximum of the density on a bond between two like atoms of a non-metal or metalloid to those atoms.", "Electrons between the atoms, as in an electride, count as an atom's unless the density has a maximum there."], "structure": {"cell": {"a": 9.497, "c": 3.454}, "sites": [["Sc", "4g", 0.1738, 0.6738, 0], ["Rh", "2c", 0, 0.5, 0.5], ["Rh", "8j", 0.0718, 0.2148, 0.5], ["In", "2a", 0, 0, 0], ["Si", "4g", 0.3755, 0.8755, 0]], "relaxed_in": "r²SCAN", "starting_structure": "a calculated one from the Alexandria database"}, "values": {"mean_charges_e": {"Sc": 1.69, "Rh": -1.06, "In": 0.48, "Si": 0.71}, "charges_of_unlike_sites_e": {"Rh1": -1.12, "Rh2": -1.04}, "mean_basin_volumes_Å3": {"Sc": 10.6, "Rh": 19.5, "In": 16.5, "Si": 10.4}}, "ground_state": {"method": "r²SCAN", "program": "our DFT code", "energy_above_hull_meV_per_atom": 4, "magnetic_order": "none"}, "run_times": {"this_property": ["Our DFT code, r²SCAN single point with Bader charges (20 atoms, 288 k-points): 19 s on 16 vCPUs (AMD EPYC)."]}}